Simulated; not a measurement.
{"formula": "CrZrTaO6", "space_group": "P4_2nm", "property": "magnetic ground state among collinear orders", "method": {"name": "r²SCAN+U (U = 1 eV on Cr)", "program": "dft", "known_error": "On oxides and halides with a U in our tests, it told rightly whether a magnet has a net moment or is an antiferromagnet in 158 of 184, missed measured ordered moments by 0.3 μB on average, and gave an order to 10 of 11 that really have none. Its competing phases and elements may have used one too. Put on one zero, their energies agreed within 0.13 meV per atom in nine of ten, but about one magnetic run in fifty ended in another state."}, "notes": ["The moments are spins alone, and a site's is that within a sphere whose radius is about 0.4 of its atom's shortest bond.", "The values with spin–orbit coupling rest on a further run, with no atom moved and the spins started along c. All the others leave it out.", "In our tests on oxides, the gap in r²SCAN with a U missed measured ones by 0.5 eV on average, and was about as often too wide as too narrow."], "caution": "Some of these results are doubtful; see the notes after them.", "structure": {"cell": {"a": 4.723, "c": 9.304}, "sites": [["Cr", "2a", 0, 0, 0], ["Zr", "2a", 0, 0, 0.3306], ["Ta", "2a", 0, 0, 0.6658], ["O", "4c", 0.1876, 0.1876, 0.833], ["O", "4c", 0.1988, 0.1988, 0.5095], ["O", "4c", 0.2008, 0.2008, 0.161]], "relaxed_in": "r²SCAN+U (U = 1 eV on Cr)", "starting_structure": "a calculated one from the Alexandria database"}, "values": {"magnetic_order": "antiferromagnetic", "kind_of_order_is_decided_in_this_method": true, "net_moment_μB_per_formula_unit": 0.0, "site_moments_μB": {"Cr": [2.45, -2.45]}, "with_spin_orbit": {"sizes_of_spin_moments_μB": {"Cr": 2.45}}, "without_it_on_the_same_k_points": {"sizes_of_spin_moments_μB": {"Cr": 2.45}}, "list_of_orders": [{"order": "the ground state's order (spins opposed in half of the Cr–Cr pairs at 4.72 Å and half at 5.73 Å)", "energy_meV_per_magnetic_atom": -1.8}, {"order": "spins opposed in none of the Cr–Cr pairs at 4.72 Å and all at 5.73 Å", "energy_meV_per_magnetic_atom": -0.9}, {"order": "spins opposed in all of the Cr–Cr pairs at 4.72 Å and half at 5.73 Å", "energy_meV_per_magnetic_atom": -0.8}, {"order": "spins opposed in none of the Cr–Cr pairs at 4.72 Å and half at 5.73 Å", "energy_meV_per_magnetic_atom": -0.4}, {"order": "parallel spins", "energy_meV_per_magnetic_atom": 0}]}, "ground_state": {"method": "r²SCAN+U", "program": "dft", "energy_above_hull_meV_per_atom": 32}, "notes_on_the_results": {"notes": ["By their coarse meshes of k-points, the list's energies can be several meV off.", "Spins are opposed in half of the Cr–Cr pairs at 4.72 Å and in half at 5.73 Å. The spins form (100) layers 2.4 Å apart, two up and two down.", "This is the lowest state found from eight collinear starts. The list's distances and energies, per Cr, are from rougher runs with fewer k-points, on the structure relaxed from parallel spins. With the full k-points, and relaxed only where that promised a gain, this state lies 1.8 meV per Cr below parallel spins. Relaxing this order promised next to no gain, so its structure is the one to which the parallel start relaxed. The list leaves out the state without moments, which lies at +3194."]}}